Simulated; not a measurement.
{"formula": "TlBi3V2O10", "space_group": "P1", "property": "Bader charges", "method": {"name": "r²SCAN, with Bader's analysis of the density", "program": "our DFT code", "known_error": "In our tests on over 100 crystals, our DFT code's and VASP's mean charges of an element differed by 0.01 e in the median, and by about 0.3 e at most, in perchlorates, where our DFT code's match a calculation with all the electrons."}, "notes": ["Sites are numbered by element in the order of the structure's list, and are given only where an element's atoms differ by 0.05 e or more.", "A Bader charge is not an oxidation state: in a salt it's usually smaller, and in an alloy it also counts how the atoms share the space.", "Our own script averages the atoms' charges, and gives any maximum of the density on a bond between two like atoms of a non-metal or metalloid to those atoms.", "The values leave out spin–orbit coupling.", "The remaining notes are on the crystal's structure and ground state.", "With spin–orbit coupling a gap in r²SCAN is usually too narrow, so it needn't be nearer the real one than the gap without."], "caution": "The crystal's structure or ground state is in some doubt; see the notes after the results.", "structure": {"cell": {"a": 5.742, "b": 7.153, "c": 7.48, "alpha": 67.2, "beta": 66.52, "gamma": 84.04}, "sites": [["Tl", "1a", 0, 0, 0], ["Bi", "1a", 0.3495, 0.1967, 0.2602], ["Bi", "1a", 0.5553, 0.4347, 0.6972], ["Bi", "1a", 0.9141, 0.5642, 0.9402], ["V", "1a", 0.2864, 0.66, 0.3373], ["V", "1a", 0.6804, 0.9767, 0.6032], ["O", "1a", 0.0601, 0.5671, 0.3058], ["O", "1a", 0.2066, 0.5967, 0.6077], ["O", "1a", 0.2154, 0.3421, 0.9875], ["O", "1a", 0.3274, 0.9224, 0.2007], ["O", "1a", 0.464, 0.1324, 0.7034], ["O", "1a", 0.5538, 0.531, 0.2594], ["O", "1a", 0.6139, 0.7213, 0.7735], ["O", "1a", 0.6673, 0.0092, 0.37], ["O", "1a", 0.7159, 0.3197, 0.9528], ["O", "1a", 0.971, 0.0454, 0.5691]], "relaxed_in": "r²SCAN", "starting_structure": "a guess, made by putting other elements into another crystal's structure, and relaxing or resizing it with learned potentials"}, "values": {"mean_charges_e": {"Tl": 0.8, "Bi": 2.01, "V": 2.24, "O": -1.13}, "charges_of_unlike_sites_e": {"Bi1": 2.05, "Bi2": 2.01, "Bi3": 1.98, "O1": -1.01, "O2": -1.17, "O3": -1.23, "O4": -1.13, "O5": -1.12, "O6": -1.12, "O7": -1.16, "O8": -1.09, "O9": -1.22, "O10": -1.08}, "mean_basin_volumes_Å3": {"Tl": 27.0, "Bi": 19.3, "V": 7.7, "O": 15.9}}, "ground_state": {"method": "r²SCAN", "program": "our DFT code", "energy_above_hull_meV_per_atom": 6, "magnetic_order": "none"}, "notes_on_the_results": {"notes": ["The remaining notes are on the crystal's structure and ground state.", "By learned potentials' estimate, a mixture with Bi₃VO₇ (from OQMD, space group P-1), which is large and not calculated here, lies about 4 meV per atom below the lowest calculated mixture of competing phases. That is too little for an estimate to count, so the energy above the hull may be too low. The estimate rests on a structure that a learned potential relaxed, and DFT didn't.", "Without spin–orbit coupling, a wide gap in r²SCAN of an oxide of Bi is typically within about 10% of the measured edge of absorption."]}, "run_times": {"this_property": ["Our DFT code, r²SCAN single point with Bader charges (16 atoms, 175 k-points): 38 s on 16 vCPUs (Intel Xeon)."]}}